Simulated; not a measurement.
{"formula": "Ag3PdSc3O8", "space_group": "C2/m", "property": "electric field gradients and quadrupole couplings", "method": {"name": "r²SCAN", "program": "dft", "known_error": "In our tests on 74 crystals, 83 quadrupole couplings of various elements lay typically 10% from the measured ones, and within 25% four times in five, though small ones can be far off."}, "notes": ["The gradients are for atoms at rest. Vzz is the tensor's principal value of largest size. A coupling is the size of eQVzz/h, for the isotope's tabulated quadrupole moment Q (Stone, IAEA, INDC(NDS)-0833, 2021). A site's number counts its element's sites in the structure's order.", "The remaining notes are on the crystal's structure and ground state.", "r²SCAN puts Cu's and Ag's filled d levels too high, so such a compound's gap is typically 0.8 to 1.5 eV too narrow, and can close."], "structure": {"cell": {"a": 10.95, "b": 6.285, "c": 7.523, "beta": 124.53}, "sites": [["Ag", "2a", 0, 0, 0], ["Ag", "4e", 0.25, 0.25, 0], ["Pd", "2d", 0, 0.5, 0.5], ["Sc", "2c", 0, 0, 0.5], ["Sc", "4f", 0.25, 0.25, 0.5], ["O", "4i", 0.0998, 0, 0.3344], ["O", "4i", 0.4004, 0, 0.6601], ["O", "8j", 0.1451, 0.2582, 0.6685]], "relaxed_in": "r²SCAN", "starting_structure": "a calculated one from the Alexandria database"}, "values": {"sites": {"Ag1": {"Vzz_1e21_V_per_m2": -18.8, "asymmetry": 0.01}, "Ag2": {"Vzz_1e21_V_per_m2": -18.9, "asymmetry": 0.24}, "Pd": {"Vzz_1e21_V_per_m2": null}, "Sc1": {"Vzz_1e21_V_per_m2": 4.57, "asymmetry": 0.28, "Vzz_axis": "at 81° to its shortest bond (to O)", "isotope": "45Sc", "quadrupole_coupling_size_MHz": 24.3, "highest_NQR_line_MHz": 5.17}, "Sc2": {"Vzz_1e21_V_per_m2": 5.18, "asymmetry": 0.52, "Vzz_axis": "at 70° to its shortest bond (to O)", "isotope": "45Sc", "quadrupole_coupling_size_MHz": 27.6, "highest_NQR_line_MHz": 5.74}, "O1": {"Vzz_1e21_V_per_m2": 5.9, "asymmetry": 0.0, "isotope": "17O", "quadrupole_coupling_size_MHz": 3.65, "highest_NQR_line_MHz": 1.1}, "O2": {"Vzz_1e21_V_per_m2": 13.5, "asymmetry": 0.0, "isotope": "17O", "quadrupole_coupling_size_MHz": 8.34, "highest_NQR_line_MHz": 2.5}, "O3": {"Vzz_1e21_V_per_m2": 10.6, "asymmetry": 0.62, "isotope": "17O", "quadrupole_coupling_size_MHz": 6.54, "highest_NQR_line_MHz": 1.84}}}, "ground_state": {"method": "r²SCAN", "program": "dft", "energy_above_hull_meV_per_atom": 70, "magnetic_order": "none"}, "notes_on_the_results": {"notes": ["In 10²¹ V/m², Vzz comes out as −7.25 (asymmetry 0.35) at Pd. That isn't given as a value, since it's what is left of large parts that cancel, on which our codes have disagreed."]}, "run_times": {"this_property": ["r²SCAN single point with electric field gradients (15 atoms, 180 k-points): 26 s on 4 vCPUs (AMD EPYC)."]}}